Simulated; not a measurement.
{"formula": "CrMnIr2", "space_group": "Pmm2", "property": "magnetic ground state among collinear orders", "method": {"name": "r²SCAN", "program": "dft", "known_error": "On metals of V to Ni other than oxides and halides in our tests, it told rightly whether a magnet has a net moment or is an antiferromagnet in 82 of 96, made strong magnets' net moments 14% too large on average, and gave moments to 13 of 22 that have no magnetic order. Its competing phases and elements may have used any of our builds. Put on one zero, their energies agreed within 0.13 meV per atom in nine of ten, but about one magnetic run in fifty ended in another state."}, "notes": ["The moments are spins alone, and a site's is that within a sphere whose radius is about 0.4 of its atom's shortest bond.", "The values with spin–orbit coupling rest on a further run, with no atom moved and the spins started along c. All the others leave it out.", "r²SCAN puts the magnetic metals Cr, Fe and Co too low in energy beside many of their compounds, so one that has been made can seem unstable, most of all where that element is among its competing phases.", "Plain r²SCAN's moments in the antiferromagnetic metals that we tested were about right where the measured ones are large, but 1 to 2 μB too high where those are about 2 μB or less. Plain r²SCAN also gives moments, small or large, to many metals that have no magnetic order."], "caution": "Some of these results are doubtful; see the notes after them.", "structure": {"cell": {"a": 2.759, "b": 4.329, "c": 4.571}, "sites": [["Cr", "1a", 0, 0, 0], ["Mn", "1b", 0, 0.5, 0.3538], ["Ir", "1c", 0.5, 0, 0.5028], ["Ir", "1d", 0.5, 0.5, 0.8522]], "relaxed_in": "r²SCAN", "starting_structure": "a calculated one from the Open Quantum Materials Database"}, "values": {"magnetic_order": "antiferromagnetic", "kind_of_order_is_decided_in_this_method": true, "net_moment_μB_per_formula_unit": 0.0, "site_moments_μB": {"Cr": [2.7, -2.7], "Mn": [3.43, -3.43]}, "with_spin_orbit": {"sizes_of_spin_moments_μB": {"Cr": 2.68, "Mn": 3.41}}, "without_it_on_the_same_k_points": {"sizes_of_spin_moments_μB": {"Cr": 2.7, "Mn": 3.43}}, "list_of_orders": [{"order": "the ground state's order (spins opposed in all of the Cr–Mn pairs at 2.76 Å, all of the Cr–Cr pairs at 2.82 Å, none of the Cr–Mn pairs at 3.52 Å and all of the Cr–Cr pairs at 4.51 Å)", "energy_meV_per_magnetic_atom": -131}, {"order": "spins opposed in half of the Cr–Mn pairs at 2.76 Å, all of the Cr–Cr pairs at 2.82 Å, half of the Cr–Mn pairs at 3.52 Å and all of the Cr–Cr pairs at 4.51 Å", "energy_meV_per_magnetic_atom": -56}, {"order": "spins opposed in half of the Cr–Mn pairs at 2.76 Å, all of the Cr–Cr pairs at 2.82 Å, half of the Cr–Mn pairs at 3.52 Å and none of the Cr–Cr pairs at 4.51 Å", "energy_meV_per_magnetic_atom": -0.5}, {"order": "Cr opposed to Mn (spins opposed in all of the Cr–Mn pairs at 2.76 Å, none of the Cr–Cr pairs at 2.82 Å, all of the Cr–Mn pairs at 3.52 Å and none of the Cr–Cr pairs at 4.51 Å)", "energy_meV_per_magnetic_atom": 0}]}, "ground_state": {"method": "r²SCAN", "program": "dft", "energy_above_hull_meV_per_atom": 42}, "notes_on_the_results": {"notes": ["By their coarse meshes of k-points, the list's energies can be several meV off.", "The crystal lies 42 meV per atom above another structure of this formula, one from Alexandria in space group P4/mmm.", "Spins are opposed in all of the Cr–Mn pairs at 2.70 Å and in all of the Cr–Cr pairs at 2.76 Å.", "This is the lowest state found from 12 collinear starts. The list's distances and energies, per Cr or Mn atom, are from rougher runs with fewer k-points, on the structure relaxed from parallel spins. With the two compared states relaxed and with the full k-points, this state lies 161 meV per Cr or Mn atom below the state that parallel spins led to. Some spins of a parallel start turned over by themselves, so there is no relaxed parallel state to compare with. The list leaves out further states, from −0.3 up."]}}